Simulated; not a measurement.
{"formula": "Cd3TeS2", "space_group": "Fdd2", "property": "point defect", "of": {"defect": "Te on Cd's site", "site": ["Cd", "16b", 0.0182, 0.0783, 0.511]}, "method": {"name": "DD-RSH-CAM supercell at one k-point, with the atoms held where r²SCAN+rVV10 left them after a search in PBEsol, and corrected for its size", "program": "VASP 6.6.1, with our DFT code for the band gap and the permittivities, and pydefect 0.10.1 for the correction"}, "notes": ["Charges from +4 to −2 were calculated, in a supercell of 72 atoms whose images lie 12.1 Å apart. There, at one mean-value k-point, away from Γ, VASP relaxed 29 defect structures with PBEsol, and then, with r²SCAN+rVV10, the best at each charge that the defect held. A relaxation stops, often at its first step in the second functional, once it is predicted to gain under 4 meV more in the first or 8 meV in the second, and that gain is counted. One that runs out of steps may have up to 50 meV left. The size correction (after Kumagai and Oba) uses a static permittivity of 9.8 to 9.9 by axis. Of three sites it is on the one that is lowest at a charge of +4, by 0.26 and 0.28 eV in PBEsol. Its other charges were started only there, and on another site its levels may differ.", "Only the nearest neighbours are listed, so longer bonds may be left out.", "The remaining notes are on the crystal's structure and ground state.", "Without spin–orbit coupling, a narrow gap in r²SCAN+rVV10 of a compound of Sb, Te, Hg or Tl can be too wide as well as too narrow."], "structure": {"cell": {"a": 8.579, "b": 25.74, "c": 12.114}, "sites": [["Cd", "16b", 0.0005, 0.2406, 0], ["Cd", "16b", 0.0184, 0.4186, 0.5164], ["Cd", "16b", 0.0182, 0.0783, 0.511], ["Te", "16b", 0.0017, 0.3295, 0.1331], ["S", "8a", 0, 0, 0.1355], ["S", "8a", 0, 0, 0.6361], ["S", "16b", 0.0006, 0.164, 0.1334]], "relaxed_in": "r²SCAN+rVV10", "starting_structure": "a calculated one from the Alexandria database"}, "values": {"host_band_gap_eV": 2.1, "stable_charges": [2, 1, 0, -1], "transition_levels": [{"charges": "+2/+1", "above_valence_band_eV": 0.61, "below_conduction_band_eV": 1.49}, {"charges": "+1/0", "above_valence_band_eV": 1.09, "below_conduction_band_eV": 1.01}, {"charges": "0/-1", "above_valence_band_eV": 1.77, "below_conduction_band_eV": 0.33}]}, "ground_state": {"method": "r²SCAN+rVV10", "program": "our DFT code", "energy_above_hull_meV_per_atom": 23, "magnetic_order": "none"}, "notes_on_the_results": {"notes": ["VASP then ran DD-RSH-CAM on five of the defect's structures and on the perfect cell, with the atoms held. Those are the states that were stable in r²SCAN or might become so, and the hybrid hasn't tested any other charge. The valence-band top is the perfect cell's highest level, moved by r²SCAN's step from its k-point to the true top, and the gap of 2.1 eV is DD-RSH-CAM's by our DFT code. These values leave out spin–orbit coupling, which narrows the ground state's gap by 0.10 eV. DD-RSH-CAM's share of exact exchange falls from 100% at short range to 16% at long range, which is the inverse of the crystal's electronic permittivity, and is half way between at 0.4 Å.", "As the Fermi level rises through the gap, the defect's charge goes from +2 to +1, then 0, then −1. (+2/+1) lies 0.61 eV above the valence-band top and 1.49 eV below the conduction-band bottom. (+1/0) lies 1.09 eV above the valence-band top and 1.01 eV below the conduction-band bottom. (0/−1) lies 1.77 eV above the valence-band top and 0.33 eV below the conduction-band bottom.", "Counting from the valence-band top, the study from r²SCAN+rVV10's energies, in HSE06's gap of 1.7 eV, has (+2/+1) at 0.37 eV; (+1/0) at 0.88 eV; (0/−1) at 1.39 eV. That puts (+2/+1) 1.30 eV, (+1/0) 0.79 eV and (0/−1) 0.29 eV below HSE06's conduction-band bottom.", "At a charge of +2, it has 2 S at 2.64 Å and 2 Te at 2.82 to 2.89 Å, where Cd had 2 S at 2.53 Å and 2 Te at 2.79 Å. At a charge of +1, with one unpaired electron and 88% of the atoms' spin on two Te, it has 2 S at 2.62 to 2.65 Å and 2 Te at 2.84 to 3.29 Å, where Cd had 2 S at 2.53 Å and 2 Te at 2.79 Å, and lies 0.6 Å off the site. At a charge of 0, it has 2 S at 2.64 to 2.67 Å and 1 Te at 2.83 Å, where Cd had 2 S at 2.53 Å and 2 Te at 2.79 Å (of which 1 Te is now 3.58 Å away), and lies 0.9 Å off the site. At a charge of −1, with one unpaired electron and 60% of the atoms' spin on one Te, it has 2 S at 2.50 to 2.89 Å, 1 Cd at 2.85 Å and 1 Te at 3.33 Å, where Cd had 2 S at 2.53 Å and 2 Te at 2.79 Å (of which 1 Te is now 3.54 Å away), and lies 1.3 Å off the site, and one S atom has moved 0.9 Å away from the defect's site."], "on_the_method": {"known_error": "This sort of defect wasn't checked systematically, but donors' levels deeper than 0.1 eV were 0.4 eV from measured ones on average, and anion vacancies' 0.2 eV."}}, "run_times": {"this_property": ["Our DFT code, r²SCAN DFPT permittivity and Born charges with their ground state (24 atoms, 48 k-points, further k-points of its own for the field's response): 3.5 min on 16 vCPUs (AMD EPYC).", "Our DFT code, RPA@r²SCAN dielectric matrix at one q-point with its ground state (24 atoms, 2 k-points, 2,790 empty bands, 100 eV screening cutoff): 2.2 min on 16 vCPUs (AMD EPYC).", "Our DFT code, DD-RSH-CAM single point (24 atoms, 32 k-points): 7.9 min on 32 vCPUs (AMD EPYC).", "Our DFT code, r²SCAN single point (24 atoms, 15 k-points): 34 s on 4 vCPUs (AMD EPYC).", "Our DFT code, r²SCAN single point (24 atoms, 75 k-points): 25 s on 16 vCPUs (AMD EPYC).", "Our DFT code, r²SCAN single point with band energies (24 atoms, 15 k-points, bands at 33 k-points): 31 s on 16 vCPUs (AMD EPYC).", "Our DFT code, r²SCAN single point with band energies (24 atoms, 15 k-points, bands at 4 k-points): 37 s on 4 vCPUs (AMD EPYC).", "Our DFT code, HSE06 single point (24 atoms, 32 k-points): 5.4 min on 32 vCPUs (AMD EPYC).", "Our DFT code, r²SCAN single point with band energies (24 atoms, 32 k-points, bands at 4 k-points): 42 s on 4 vCPUs (AMD EPYC).", "Our DFT code, r²SCAN DFPT Γ-point phonons, permittivity and Born charges with their ground state (24 atoms, 48 k-points, further k-points of its own for the field's response): 7.0 min on 16 vCPUs (AMD EPYC).", "pydefect, finite-size charge corrections, 31 runs: 2 to 3 s each on 4 vCPUs, summing to 68 s.", "Its runs, timed or not, include those on the perfect crystal, and the semilocal search for the defect's structures."]}}